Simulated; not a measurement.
{"formula": "Cs3Rb2NaCl6", "space_group": "C2/m", "property": "orbital make-up of the electronic states", "method": {"name": "r²SCAN+rVV10, with Löwdin's projections of the states", "program": "our DFT code", "known_error": "In our tests on 61 crystals, our DFT code and VASP agreed within 0.05 eV on a centre and 1 point on a share nine times in ten, but another choice of orbitals often changes a share by 10 to 60% of itself, and typically moves a centre by 0.1 eV, or by 0.3 for an early metal's d and 0.7 for a metal's p."}, "notes": ["Our DFT code projects the states on free atoms' orbitals, made orthogonal by Löwdin's method, and our own script averages over energy, so counts and shares are approximate.", "A shell's centre is the mean energy of the middle 80% of its filled states, over all its element's atoms, and its marks are the means around their 10% and 90% points. Its count includes its share of the bonds, so a formally empty shell has one too.", "Energies are from the valence-band top, and states are counted down to −17 eV. A shell may have gaps between its marks, so its centre is a mean and needn't be a level. Weight in a distant band can pull a mark far out, and the centre too.", "The shares of the highest filled and the lowest empty state are means over any states that are degenerate with them. Those within 0.3 eV can differ, since a flatter band nearby can outweigh that state.", "The empty d shell of Cs isn't projected on, so the other atoms' shares take in part of that weight.", "These states are calculated without spin–orbit coupling, which would split Cs 5p and Rb 4p.", "The remaining notes are on the crystal's structure and ground state.", "The gap of a halide in r²SCAN+rVV10 is typically 25 to 35% too narrow, by our tests."], "caution": "Some of these results are doubtful; see the notes after them.", "values": {"filled_shells": {"Cs 5p": {"electrons_per_atom": 6.0, "centre_eV": -5.99, "lower_mark_eV": -6.2, "upper_mark_eV": -5.8}, "Rb 4p": {"electrons_per_atom": 6.0, "centre_eV": -8.17, "lower_mark_eV": -8.2, "upper_mark_eV": -8.1}, "Cl 3p": {"electrons_per_atom": 5.8, "centre_eV": -0.37, "lower_mark_eV": -0.8, "upper_mark_eV": -0.1}}, "shares_within_0.3_eV_of_the_valence_band_top_percent": {"Cl 3p": 96, "the rest": 4}, "shares_within_0.3_eV_of_the_conduction_band_bottom_percent": {"Cl 3p": 2, "the rest": 98}, "shares_of_the_highest_filled_state_percent": {"Cl 3p": 97, "the rest": 3}, "shares_of_the_lowest_empty_state_percent": {"the rest": 100}}, "structure": {"cell": {"a": 8.017, "b": 13.804, "c": 8.132, "beta": 109.16}, "sites": [["Cs", "2a", 0, 0, 0], ["Cs", "4g", 0, 0.3253, 0], ["Rb", "4h", 0, 0.1648, 0.5], ["Na", "2d", 0, 0.5, 0.5], ["Cl", "4i", 0.2673, 0, 0.7274], ["Cl", "8j", 0.2244, 0.3467, 0.7158]], "relaxed_in": "r²SCAN+rVV10", "starting_structure": "a calculated one from the Alexandria database"}, "ground_state": {"method": "r²SCAN+rVV10", "program": "our DFT code", "energy_above_hull_meV_per_atom": 53, "magnetic_order": "none"}, "notes_on_the_results": {"notes": ["The highest energy at which Cs 5p holds most of the states is −5.80 eV, and the next band begins 4.70 eV above that. The highest energy at which Rb 4p holds most of the states is −8.10 eV, and the next band begins 1.80 eV above that.", "The rest of the states lies in shells that aren't named, such as most elements' outer s, or in no orbital, as between the atoms. At the conduction-band bottom it is so large that the named shells are a poor description. Most metals' empty p shells aren't projected on, so their neighbours' counts and shares take in part of that weight."]}, "run_times": {"this_property": ["Our DFT code, r²SCAN+rVV10 single point with density of states (12 atoms, 4×4×4 k-mesh, 648-point k-mesh for the density of states): 55 s on 16 vCPUs (Intel Xeon)."]}}